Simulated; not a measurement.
{"formula": "V2O5", "space_group": "C2/m", "property": "lattice thermal conductivity", "of": {"temperature_K": 600}, "method": {"name": "the phonons' Boltzmann equation with three-phonon, four-phonon and isotope scattering, and wave-like tunnelling between branches, on forces from r²SCAN+rVV10", "program": "The DFT code, phono3py 4.13 and FourPhonon 1.3, with our own scripts for the force constants", "known_error": "In our test of r²SCAN near 300 K on 7 crystals with such strongly damped phonons, it was typically a factor of 1.4 from the measured value, and mostly too low."}, "notes": ["The conductivity is a mean over directions, for the perfect lattice as it is at 0 K, whether or not that survives to this temperature.", "The force constants were fitted to the forces in 206 randomly displaced supercells, with Born charges found by perturbation theory with r²SCAN.", "The strongest bonds set the cubic forces' share, which says little of a loosely held atom.", "The carriers' medians are weighted by the heat that each mode carries, and that of the free path needn't be the product of the other two. These medians follow whichever modes still carry the heat, so more scattering can raise them.", "The carriers' speed along a direction is only its part that way, and the figures that name no direction are of the mean.", "Branches are counted from the lowest at each wavevector.", "The phonons' mesh has 1,650 wavevectors, and a listed mode's share of the heat is that of all its equivalent wavevectors together. The modes nearest Γ also stand for the longer waves that the mesh misses, so their shares, and those of the lowest frequencies, depend on the mesh. The four-phonon rates are sampled at random, so the lifetime and share of a mode that is scattered mostly that way can be far off.", "Tunnelling between branches is in the conductivity, and is left out of the shares of the heat and of the medians.", "The grains' walls are taken to scatter every phonon. The values by axis within one grain have the bulk crystal's tunnelling.", "An element's sites are numbered in the order in which the structure lists them.", "Wavevectors q are in the reciprocal axes of the conventional cell.", "The remaining notes are on the crystal's structure and ground state.", "The gap in r²SCAN+rVV10 is typically 20 to 30% too narrow, by our tests."], "caution": "Some of these results are doubtful; see the notes after them.", "values": {"conductivity_W_per_m_K": 3.7, "conductivity_by_axis_W_per_m_K": {"a": 3.4, "b": 5.5, "c": 2.2}, "isotopically_pure_conductivity_W_per_m_K": 3.7, "conductivity_in_100_nm_grains_W_per_m_K": 3.2, "conductivity_by_axis_within_one_100_nm_grain_W_per_m_K": {"a": 2.9, "b": 4.8, "c": 2.0}, "frequency_below_which_heat_is_carried_in_100_nm_grains_cm-1": {"50%": 107, "90%": 668}, "percent_of_heat_by_the_lowest_three_branches_in_100_nm_grains": 60, "lattice_thermal_diffusivity_mm2_per_s": 1.2, "isochoric_heat_capacity_MJ_per_m3_K": 3.0, "heat_carriers": {"median_free_path_nm": 6.2, "median_speed_km_per_s": 3.4, "median_lifetime_ps": 1.9, "percent_of_heat_capacity_that_carries_half_the_heat": 1.9}, "heat_carriers_along_the_best_direction": {"median_speed_km_per_s": 3.2, "median_lifetime_ps": 1.8, "percent_of_heat_capacity_that_carries_half_the_heat": 1.2}, "heat_carriers_along_the_worst_direction": {"median_speed_km_per_s": 2.1, "median_lifetime_ps": 1.0, "percent_of_heat_capacity_that_carries_half_the_heat": 1.9}, "frequency_below_which_heat_is_carried_cm-1": {"50%": 90, "90%": 597}, "percent_of_heat_by_frequency_cm-1": {"0 to 100": 54, "100 to 200": 18, "200 to 300": 4, "300 to 400": 8, "400 to 500": 4, "500 to 600": 3, "600 to 700": 2, "700 to 800": 3, "over 800": 4}, "percent_of_heat_by_branch": {"1": 16, "2": 24, "3": 26, "4": 2, "5": 3, "6": 2, "7 to 21": 26}, "modes_that_carry_the_most_heat": [{"branch": 3, "at": "q = (1/5, 1/15, 0)", "equivalent_wavevectors": 4, "frequency_cm-1": 67, "speed_km_per_s": 7.4, "lifetime_ps": 8.2, "percent_of_heat": 2.5}, {"branch": 3, "at": "q = (0, 1/15, 1/11)", "equivalent_wavevectors": 4, "frequency_cm-1": 60, "speed_km_per_s": 7.5, "lifetime_ps": 6.8, "percent_of_heat": 2.3}, {"branch": 3, "at": "q = (0, 1/15, 0)", "equivalent_wavevectors": 2, "frequency_cm-1": 53, "speed_km_per_s": 8.2, "lifetime_ps": 9.5, "percent_of_heat": 2.1}, {"branch": 3, "at": "q = (1/5, 0, 0)", "equivalent_wavevectors": 2, "frequency_cm-1": 45, "speed_km_per_s": 7.5, "lifetime_ps": 12, "percent_of_heat": 2.1}, {"branch": 2, "at": "q = (0, 1/15, 0)", "equivalent_wavevectors": 2, "frequency_cm-1": 25, "speed_km_per_s": 4.1, "lifetime_ps": 35, "percent_of_heat": 1.9}, {"branch": 2, "at": "q = (1/5, 0, 0)", "equivalent_wavevectors": 2, "frequency_cm-1": 21, "speed_km_per_s": 3.5, "lifetime_ps": 45, "percent_of_heat": 1.6}, {"branch": 3, "at": "q = (1/5, 1/15, 1/11)", "equivalent_wavevectors": 4, "frequency_cm-1": 75, "speed_km_per_s": 6.9, "lifetime_ps": 5.7, "percent_of_heat": 1.4}, {"branch": 3, "at": "q = (1/5, 1/15, −1/11)", "equivalent_wavevectors": 4, "frequency_cm-1": 73, "speed_km_per_s": 6.7, "lifetime_ps": 5.0, "percent_of_heat": 1.2}], "heat_capacity_weighted_anharmonic_linewidth_percent_of_frequency": 5.9, "cubic_forces_at_classical_thermal_displacements_percent_of_harmonic": 22, "four_phonon_percent_of_heat_carrying_phonons_scattering": 20, "tunnelling_percent_of_conductivity": 15}, "structure": {"cell": {"a": 11.509, "b": 3.539, "c": 4.241, "beta": 90.38}, "sites": [["V", "4i", 0.1483, 0, 0.1091], ["O", "2a", 0, 0, 0], ["O", "4i", 0.1467, 0, 0.4811], ["O", "4i", 0.3186, 0, -0.0012]], "relaxed_in": "r²SCAN+rVV10", "starting_structure": "a calculated one from the Open Quantum Materials Database"}, "ground_state": {"method": "r²SCAN+rVV10", "program": "dft", "energy_above_hull_meV_per_atom": 15, "magnetic_order": "none"}, "notes_on_the_results": {"notes": ["The conductivity would be 30% higher without four-phonon scattering, and 1% lower in the relaxation-time approximation.", "Our own correction for the longest sound waves, which phono3py's mesh samples poorly, gives 8% of the conductivity.", "Tunnelling isn't calculated again for the mean values without four-phonon scattering, with one isotope of each element and in grains, but is held at 0.57 W/(m K).", "By the fitted force constants, the lowest optical mode at Γ is 160 cm⁻¹, moving the atoms mostly along b, with 67% of its kinetic energy on V and 33% on O (30% on O2); and the lowest mode of the waves that double the cell, at the zone-boundary point q = (1, 0, 0), is 66 cm⁻¹, moving the atoms mostly along b, with 61% of its kinetic energy on V and 39% on O (24% on O2 and 15% on O3).", "At 600 K its phonons are strongly damped. Heat then also shifts their frequencies, which is left out, and can change the value by a third or more.", "A separate calculation of its harmonic spectrum, by frozen waves, found no imaginary mode at its own wavevectors.", "The remaining notes are on the crystal's structure and ground state.", "The crystal lies 15 meV per atom above another structure of this formula, one from our own calculations in space group P4/n."]}, "run_times": {"this_property": ["Drawing of randomly displaced supercells: 2 s on 4 vCPUs (AMD EPYC).", "r²SCAN+rVV10 single point, 124 runs: from 11 s (21 atoms, 24 k-points) to 28 s (35 atoms, 12 k-points) on 4 vCPUs (AMD EPYC), summing to 40 min.", "r²SCAN+rVV10 single point, 86 runs: from 7 s (35 atoms, 15 k-points) to 27 s (35 atoms, 48 k-points) on 16 vCPUs (AMD EPYC), summing to 14 min.", "r²SCAN DFPT permittivity and Born charges with their ground state (7 atoms, 200 k-points, further k-points of its own for the field's response): 11 s on 16 vCPUs (AMD EPYC).", "phono3py and FourPhonon, phonon Boltzmann transport with three-phonon scattering and randomly sampled four-phonon processes, after a fit of force constants to given forces (7 atoms, 1,650 three-phonon q-points): 5.3 min on 16 vCPUs (AMD EPYC).", "Together these used 7.9 vCPU-hours."]}}